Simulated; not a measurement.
{"fragment": "CH3", "formula": "CH3", "covered_by": "acac*, 5 in the cell, or 2.5 a nm²", "abbreviations": {"acac": "acetylacetonate, C5H7O2"}, "face": "Al₃Sc(111)", "about": "Part of a network of reactions for the thermal atomic layer deposition of Al3Sc on itself. The slab was cut from the crystal at rev-vdW-DF2's lattice (a = 4.094 Å), and is 7.3 Å thick, with its lowest 50% of atoms held and Al and Sc outermost. In rev-vdW-DF2 it had the lowest surface energy of 9 endings of 5 low-index faces that aren't polar, each in its smallest cell, at chemical potentials midway between those of the film's equilibria with its two neighbouring solids. In rev-vdW-DF2's tests of this slab with Cl, CO and an adatom, a finer k-mesh than the energies' moved an energy of adsorption by up to 0.03 eV (2.3%), a wider cell (where the site was the same) by 0.04 eV (2.8%), and more held layers by 0.11 eV (7.6%), where the percentages are of those energies' mean size.", "method": "Plane-wave PAW DFT in our DFT code. rev-vdW-DF2 made the structures and vibrations, from starts that learned potentials proposed, and r²SCAN+rVV10, optB88-vdW and RPBE are single points on those structures. optB88-vdW is close kin to rev-vdW-DF2, so their agreement shows little. RPBE has no dispersion, so it binds large fragments too weakly, to the slab and to each other. A star marks what is adsorbed. Energies are electronic, with no zero-point energy unless they say so. PET-MAD ran with D3 dispersion. The slab is Al84Sc28, with its lowest 56 atoms held, in a cell of 2.03 nm² by 25 Å, with a dipole correction. Its k-mesh is 2×2 shifted for structures and 2×2 shifted for energies, which are extrapolated from a Gaussian smearing of 0.2 eV. Each energy had a search for lower electronic states. rev-vdW-DF2's also tested for a magnet, and the other methods have spin only where it found one. In a bond or a structure the slab's atoms are marked (s) and the layer's (l), and z is from the slab's highest atom under the layer alone. Atoms count as bonded within 1.22 times the sum of their covalent radii plus 0.1 Å, and hollows of different stacking aren't told apart. Wavenumbers are with the slab held still, so by the reduced mass the stretch of a bond to one of its atoms is too low, by up to about half where that atom is much the lighter. The layer is held still too, so the stretch of a heavy atom's bond to one of its light atoms can be several times too low. The layer's copies are spectators, and whatever the equation names is added to them. Every structure has that same count, which stay whole on the slab but are arranged anew, and its energy is taken against the layer alone, as its own search arranged it, which needn't be the lowest way. What is added can squeeze the spectators into the rest of a small cell, which can cost more than on a wide face at this coverage. Only a metal atom that is added, bare or in a complex, may bond to spectators, and not if one of its ligands is their like. Any other bond to one counts as another species, and so as another step. Whether such a layer would form, or last at a process's temperature, isn't tested here.", "the_layer_alone_in_rev-vdW-DF2": {"copies_by_their_bonds": {"C to 1 Al; O to 1 Al and 1 Sc (×2)": 3, "C to 1 Al; O to 1 Al and 1 Sc; O to 2 Al and 1 Sc": 1, "O to 1 Al and 1 Sc; O to 1 Sc": 1}}, "known_errors": ["Against 9 binding energies of H, O and small molecules on Ru, Rh and Ir, derived from measurements, the mean absolute error was 0.33 eV (29% of the mean size) in rev-vdW-DF2, 0.49 (43%) in r²SCAN+rVV10, 0.33 (29%) in optB88-vdW and 0.29 (25%) in RPBE. In rev-vdW-DF2, all of them were too strong. RPBE's error is mostly that of NH₃ and two alkanes, which it binds too weakly or not at all. In rev-vdW-DF2, 7 differences between them of over 0.2 eV (0.61 on average) were 25% off, and 100% had the right sign. So rev-vdW-DF2 missed our pass mark (0.2 eV and 25%, with differences under 50% off and 85% right in sign). Trends between faces are barely tested. No measured case had a halogen, a precursor or a large ligand, or was on Mo or a compound.", "That check is of clean faces. Among spectators only two values were checked, water's binding among O on Ru and CO's barrier to burning among O on Rh (with 0.44 of a layer, against the measured 0.5), and the mean absolute error was 0.18 eV (20% of the mean size) in rev-vdW-DF2, 0.33 (37%) in r²SCAN+rVV10, 0.18 (21%) in optB88-vdW and 0.27 (30%) in RPBE. These are too few for a pass.", "A lower arrangement may exist. A fragment that is no step's reactant has seldom had such a start.", "Of 161 random states and tops on covered faces, a search twice as long from another seed found one lower by over 0.1 eV for 29 (18%), by 1.12 eV at most, and only a higher one for 25. It found one for 1 of the 2 that had none.", "In 14 random cases with no spin in the narrower cells, VASP's r²SCAN+rVV10 gave the saddles' heights over their two ends within 0.008 eV of this program's on average (1.0% of their mean size), and 0.04 eV at worst."], "search": "The learned potential PET-MAD relaxed 70 starts, and then 32 changes to the lowest. Some were set aside, as a spectator broke up (13 starts); it bonded to a spectator (4 starts). Another learned potential relaxed the lowest again. DFT relaxed 4 of the proposed structures.", "reaction": "CH3(g) → CH3*", "its_energy_eV": {"covered": {"rev-vdW-DF2": -1.96, "r²SCAN+rVV10": -1.81, "optB88-vdW": -1.98, "RPBE": -1.32, "range": "0.66 eV, 37% of their mean size (0.17 eV without RPBE)", "signs": "agree"}, "clean": {"rev-vdW-DF2": -2.17, "r²SCAN+rVV10": -2.07, "optB88-vdW": -2.15, "RPBE": -1.66}}, "rise_from_the_clean_face_eV": {"rev-vdW-DF2": 0.22, "r²SCAN+rVV10": 0.26, "optB88-vdW": 0.16, "RPBE": 0.34, "range": "0.18 eV, 73% of their mean size (0.10 eV without RPBE)", "signs": "agree"}, "in_rev-vdW-DF2": {"bonded": "C to 1 Al and 1 Sc", "bonded_on_the_clean_face": "C to 1 Al and 1 Sc; H to 1 Sc", "bonds_to_the_slab_Å": {"C1–Al(s)": [2.1], "C1–Sc(s)": [2.7]}, "own_bonds_Å": {"C1–H2": 1.1, "C1–H3": 1.11, "C1–H4": 1.1}, "bader_charge_e": -0.74, "bader_charges_e": {"C1": -0.69, "H2": -0.01, "H3": -0.06, "H4": 0.01}, "work_function_eV": {"the_layer_alone": 3.25, "with_it": 3.24}, "wavenumbers_cm-1": "160 218 303 387 608 650 1184 1346 1395 2845 2927 2985", "to_the_nearest_spectators_Å": ["H4–H(l) 2.37", "H2–H(l) 2.54", "C1–O(l) 2.75"], "structure_Å": "C1 0.00 0.00 1.65; H2 -0.79 0.69 1.98; H3 0.95 0.54 1.85; H4 0.02 -0.88 2.30; Sc(s) 1.96 0.08 -0.21; Al(s) -0.76 -0.73 -0.17; H(l) 0.17 -3.16 2.93; H(l) -3.14 -0.26 2.12; O(l) 2.07 -1.69 1.01"}, "notes": ["Some of the clean face's values are from a cell of another width."], "run_times": ["a search for a fragment's layers with the learned potential PET-MAD (252 atoms): 11,792 s on 16 vCPUs (AMD EPYC).", "anneals by molecular dynamics, and relaxations with a learned potential, and not DFT (182 atoms): 120 s on one shared H100.", "relaxations with a learned potential, and not DFT, 2 runs (182 to 186 atoms): 2 to 3 s each on one shared H100.", "rev-vdW-DF2 relaxation of a slab in our DFT code, 8 runs (182 to 186 atoms): 225 to 893 s each on 16 vCPUs (AMD EPYC, Intel Xeon).", "rev-vdW-DF2 single point on a slab in our DFT code, with a search for lower electronic states, 4 runs (182 to 186 atoms): 84 to 315 s each on 16 vCPUs (AMD EPYC, Intel Xeon).", "a search for a fragment's poses with the learned potential PET-MAD (116 atoms): 140 s on 16 vCPUs (AMD EPYC).", "a search for a fragment's poses among spectators with the learned potential PET-MAD (186 atoms): 1,374 s on 16 vCPUs (AMD EPYC).", "r²SCAN+rVV10 single point on a slab in our DFT code, with a search for lower electronic states, 2 runs (182 to 186 atoms): 145 to 177 s each on 16 vCPUs (AMD EPYC, Intel Xeon).", "optB88-vdW single point on a slab in our DFT code, with a search for lower electronic states, 2 runs (182 to 186 atoms): 55 to 104 s each on 16 vCPUs (AMD EPYC, Intel Xeon).", "RPBE single point on a slab in our DFT code, with a search for lower electronic states, 2 runs (182 to 186 atoms): 36 to 64 s each on 16 vCPUs (AMD EPYC, Intel Xeon).", "rev-vdW-DF2 force constants of an adsorbate by finite differences in our DFT code (186 atoms): 869 s on 16 vCPUs (AMD EPYC)."]}